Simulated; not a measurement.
{"formula": "Li4Sc3NpTe8", "space_group": "R-3m", "property": "Bader charges", "method": {"name": "r²SCAN+rVV10, with Bader's analysis of the density", "program": "our DFT code", "known_error": "In our tests on over 100 crystals, our DFT code's and VASP's mean charges of an element differed by 0.01 e in the median, and by about 0.3 e at most, in perchlorates, where our DFT code's match a calculation with all the electrons."}, "notes": ["A Bader charge is not an oxidation state: in a salt it's usually smaller, and in an alloy it also counts how the atoms share the space.", "Our own script averages the atoms' charges, and gives any maximum of the density on a bond between two like atoms of a non-metal or metalloid to those atoms.", "The values leave out spin–orbit coupling.", "The remaining notes are on the crystal's structure and ground state.", "A partly filled 5f shell has several states in r²SCAN, and a calculation can end in one that is up to 0.1 eV per atom above the lowest, with another gap and another ranking of the magnetic orders.", "The ground state's moments on neptunium are the spins alone, without the orbital moments that spin–orbit coupling brings. The real moments on neptunium, and their order, may be quite different, or they may vanish.", "The ground state's two gaps alone don't show whether spin–orbit coupling has inverted the bands.", "With spin–orbit coupling a gap in r²SCAN+rVV10 is usually too narrow, unless the bands are inverted, so it needn't be nearer the real one than the gap without.", "r²SCAN+rVV10 can choose the wrong magnetic order, or give one to a crystal that really has none."], "caution": "The crystal's structure or ground state is in some doubt; see the notes after the results.", "structure": {"cell": {"a": 8.451, "c": 20.804}, "sites": [["Li", "3a", 0, 0, 0], ["Li", "9e", 0.5, 0, 0], ["Sc", "9d", 0.5, 0, 0.5], ["Np", "3b", 0, 0, 0.5], ["Te", "6c", 0, 0, 0.247], ["Te", "18h", 0.1588, 0.8412, 0.0834]], "relaxed_in": "r²SCAN+rVV10", "starting_structure": "a calculated one from the Alexandria database"}, "values": {"mean_charges_e": {"Li": 0.9, "Sc": 1.71, "Np": 1.63, "Te": -1.3}, "mean_basin_volumes_Å3": {"Li": 4.2, "Sc": 12.0, "Np": 22.6, "Te": 44.2}}, "ground_state": {"method": "r²SCAN+rVV10", "program": "our DFT code", "energy_above_hull_meV_per_atom": 26, "magnetic_order": "ferromagnetic", "kind_of_order_is_decided_in_this_method": false}, "notes_on_the_results": {"notes": ["The remaining notes are on the crystal's structure and ground state.", "The magnetic order is undecided, since the states that were compared may fill their orbitals differently.", "In r²SCAN+rVV10, a gap as narrow as this crystal's is often half the real one, or less."]}, "run_times": {"this_property": ["Our DFT code, r²SCAN+rVV10 single point with Bader charges (16 atoms, 8×8×8 k-mesh, spin-polarised): 2.7 min on 16 vCPUs (Intel Xeon)."]}}